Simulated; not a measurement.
{"formula": "HfTiFe2Co2Al2", "space_group": "P-4m2", "property": "elastic stiffness", "method": {"name": "r²SCAN, from the stresses under strains of about 1% with the atoms relaxed, at 0 K", "program": "dft", "known_error": "In our tests of r²SCAN on semiconductors and insulators without moments, the bulk modulus was typically 6% from the measured one (167 crystals), and the shear modulus 4%, mostly too high (57). The strained cells have tetrahedra with Blöchl's correction."}, "notes": ["The constants are the independent ones, in Voigt's notation, with x along a and y in the plane of a and b.", "The first three moduli are a polycrystal's, as Hill's means of Reuss's and Voigt's bounds, and they give the sound speeds and the Debye temperature. The hydrostatic bulk modulus is a single crystal's, in the limit of zero pressure. The minimum conductivity is Cahill's estimate of what vibrations alone would carry in the same solid fully disordered, at high temperature, and isn't the crystal's.", "An elastically stable crystal can still have unstable vibrations.", "The values leave out spin–orbit coupling.", "The remaining notes are on the crystal's structure and ground state.", "r²SCAN puts the magnetic metals Cr, Fe and Co too low in energy beside many of their compounds, so one that has been made can seem unstable, most of all where that element is among its competing phases.", "In an intermetallic compound, boride, carbide or silicide of a transition metal, the gap in r²SCAN can be too wide as well as too narrow."], "structure": {"cell": {"a": 4.146, "c": 5.877}, "sites": [["Hf", "1a", 0, 0, 0], ["Ti", "1c", 0.5, 0.5, 0.5], ["Fe", "2g", 0, 0.5, 0.2602], ["Co", "2g", 0, 0.5, 0.7412], ["Al", "1b", 0.5, 0.5, 0], ["Al", "1d", 0, 0, 0.5]], "relaxed_in": "r²SCAN", "starting_structure": "a calculated one from the Open Quantum Materials Database"}, "values": {"bulk_modulus_GPa": 199, "shear_modulus_GPa": 141, "young_modulus_GPa": 341, "poisson_ratio": 0.21, "elastically_stable": true, "elastic_constants_GPa": {"C11": 386, "C12": 103, "C13": 107, "C33": 386, "C44": 141, "C66": 141}, "density_g_per_cm3": 8.38, "hydrostatic_bulk_modulus_GPa": 199, "bulk_modulus_bounds_GPa": [199, 199], "shear_modulus_bounds_GPa": [141, 141], "universal_anisotropy_index": 0.0, "bulk_over_shear_modulus": 1.42, "young_moduli_along_x_y_z_GPa": [341, 341, 339], "linear_compressibilities_along_x_y_z_per_TPa": [1.68, 1.68, 1.66], "longitudinal_sound_speed_km_per_s": 6.79, "transverse_sound_speed_km_per_s": 4.1, "mean_sound_speed_km_per_s": 4.53, "debye_temperature_K": 579, "minimum_lattice_thermal_conductivity_W_per_m_K": 1.5}, "ground_state": {"method": "r²SCAN", "program": "dft", "energy_above_hull_meV_per_atom": 56, "magnetic_order": "none"}, "run_times": {"this_property": ["r²SCAN relaxation in a fixed cell for the elastic constants, 4 runs (8 atoms, 3,072 k-points): from 35 s to 45 s (both of those: 3 steps) on 16 vCPUs (AMD EPYC), summing to 2.6 min."]}}